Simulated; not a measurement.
{"material": "amorphous Si₉₃Ca₇ oxynitride with 51% N", "family": "silicate glasses and oxynitrides", "design": {"base": "Si", "second": "Ca", "second_percent": 7, "third": null, "third_percent": 0, "fourth": null, "fourth_percent": 0, "nitrogen": 51}, "nominal_atomic_percent": {"Ca": 2.76, "N": 30.9, "O": 29.69, "Si": 36.65}, "method": "One cell of this glass, which learned potentials quenched from the melt and DFT then relaxed. One cell's values scatter about the glass's. Springs kept the hot anions from pairing. So fast a quench leaves more disorder than a real glass has, and the composition may really crystallise or unmix. VASP then calculated the cells in r²SCAN+rVV10 at one k-point, without spin. A cell counts as relaxed if no force is over 0.15 eV/Å. A learned potential proposes how the ions follow a strain or a field, and directions in which it slides are pinned. That can leave one cell's modulus a fifth too high. The moduli are Voigt's averages, an upper bound. Neighbours are counted within 1.32 times the cation's usual distance to its three nearest anions, and their means are over the cations. The mean bond length averages each kind of bond's median. The formation energy is from the elements' crystals and molecules, whose runs had their own cutoff and k-meshes, with no correction. The electrons' responses are plain r²SCAN's. The spectrum is of independent electrons on a finer mesh, with the empty bands raised by HSE06's shift. Tauc's line is fitted where α is 30,000 to 200,000 per cm, and no gap is given where it ends well below the cells' lowest transitions. The index is at 633 nm, from ε∞ in a finite field, with that spectrum's dispersion.", "check_against_measurements": {"summary": "Against measurements on dense films and bulk glasses of oxides and oxynitrides, this method's mean error, and its root-mean-square error in a change, were: density 1% low and 5% (45 cases); Young's modulus 18% low and 21% (29 cases); index 1% high and 3% (34 cases); dielectric constant κ 3% low and 37% (76 cases); Tauc gap 13% low and 23% (31 cases, and 1 with no value). Over amorphous materials of all sorts, they were 1% high and 2% for 50 bond lengths, and 1% high and 13% for 53 coordination numbers. No formation energy or thermal conductivity was compared.", "properties": {"density": {"bar": "met", "least_change_taken_as_resolved": "12%"}, "Young's modulus": {"bar": "missed, with an error in a change of 21% (23% among films), against a bar of 11% and 64% for predicting no change", "least_change_taken_as_resolved": "26%"}, "refractive index": {"bar": "missed, with an error in a change of 4.1% among films, against a bar of 3.5% and 19% for predicting no change", "least_change_taken_as_resolved": "7%"}, "dielectric constant κ": {"bar": "missed, with an error in a change of 37% (45% among films), against a bar of 15% and 90% for predicting no change", "least_change_taken_as_resolved": "57%"}, "Tauc gap": {"bar": "missed, with an error in a change of 23%, against a bar of 9% and 39% for predicting no change", "least_change_taken_as_resolved": "26%"}, "mean bond length": {"bar": "missed, with an error in a change of 2.7% among films, against a bar of 2% and 22% for predicting no change", "least_change_taken_as_resolved": "4%"}, "mean coordination number": {"bar": "missed, with an error in a change of 13% (15% among films), against a bar of 10% and 69% for predicting no change", "least_change_taken_as_resolved": "17%"}}}, "atoms_in_the_cell": {"Ca": 2, "N": 30, "O": 29, "Si": 36}, "density_g_per_cm3": 2.735, "youngs_modulus_gpa": 164.731, "mean_coordination": 4.158, "mean_bond_length_angstrom": 1.774, "formation_energy_ev_per_atom": -1.902, "static_dielectric_constant": 6.483, "refractive_index": 1.773, "tauc_gap_ev": 5.393, "bulk_modulus_gpa": 104.407, "shear_modulus_gpa": 66.583, "electronic_dielectric_constant": 3.077, "hse06_gap_between_levels_at_gamma_ev": 4.332, "failures": [], "structure_from_the_learned_potential": {"cubic_cell_side_angstrom": 10.624, "positions_angstrom": {"Ca": [[7.593, 8.44, 2.767], [9.619, 8.942, 10.482]], "N": [[4.977, 8.377, 7.924], [8.796, 10.151, 3.944], [2.372, 7.074, 7.792], [4.994, 6.354, 6.566], [9.635, 8.852, 8.092], [7.762, 4.499, 9.702], [2.727, 2.446, 8.382], [6.007, 6.479, 9.608], [2.126, 10.619, 7.258], [6.274, 1.172, 1.071], [6.223, 0.842, 4.236], [10.078, 7.664, 1.791], [4.668, 2.366, 3.04], [1.773, 9.423, 1.779], [10.483, 3.623, 9.218], [2.151, 6.912, 2.798], [9.061, 6.558, 9.475], [1.93, 5.396, 9.833], [2.12, 1.443, 2.166], [7.766, 10.084, 6.424], [9.916, 0.919, 7.987], [7.555, 7.254, 7.282], [3.82, 2.443, 5.71], [2.092, 0.27, 10.131], [3.377, 8.32, 10.074], [3.052, 8.341, 5.566], [2.153, 4.469, 7.152], [4.198, 6.309, 3.969], [8.875, 7.692, 5.051], [10.122, 4.95, 0.729]], "O": [[5.765, 9.364, 10.508], [7.834, 6.385, 1.174], [6.183, 8.209, 5.011], [1.627, 3.041, 0.431], [4.348, 0.101, 8.856], [7.451, 3.159, 7.385], [10.422, 6.274, 7.265], [4.25, 4.668, 9.214], [10.444, 1.278, 0.135], [0.338, 10.036, 5.784], [6.911, 5.992, 4.268], [9.272, 5.561, 3.268], [8.321, 2.079, 9.675], [1.054, 8.089, 10.172], [0.621, 8.547, 3.999], [7.978, 9.729, 1.107], [7.708, 10.381, 9.251], [2.456, 10.551, 4.339], [4.319, 10.362, 2.45], [5.851, 2.469, 9.37], [1.028, 2.139, 6.192], [8.641, 4.674, 5.617], [3.921, 2.467, 0.58], [5.771, 4.146, 0.7], [1.554, 6.187, 5.289], [8.457, 1.939, 5.34], [2.924, 4.298, 2.403], [6.303, 3.441, 5.069], [4.229, 6.127, 1.053]], "Si": [[6.964, 10.45, 0.128], [9.397, 4.833, 9.739], [7.732, 3.319, 5.805], [1.368, 5.95, 6.882], [7.279, 3.074, 8.954], [1.392, 1.426, 0.607], [5.559, 6.606, 4.948], [2.167, 9.798, 5.731], [4.999, 5.331, 10.486], [2.515, 2.825, 6.603], [9.882, 9.131, 4.665], [0.844, 4.325, 10.56], [3.313, 2.739, 2.102], [8.521, 5.969, 4.635], [9.441, 6.134, 1.753], [0.57, 0.747, 6.878], [5.986, 6.979, 7.907], [5.502, 0.911, 2.659], [5.509, 2.537, 0.334], [9.886, 1.988, 9.361], [2.66, 7.033, 4.452], [7.789, 0.483, 4.915], [2.783, 4.166, 8.714], [7.525, 8.416, 5.978], [2.138, 9.285, 0.111], [9.238, 7.262, 7.92], [2.895, 0.771, 8.643], [0.922, 8.051, 2.461], [2.704, 10.563, 2.74], [3.784, 7.603, 6.968], [3.452, 5.84, 2.452], [2.213, 7.107, 9.478], [8.69, 10.209, 7.917], [7.541, 6.123, 10.192], [5.116, 2.343, 4.721], [4.656, 9.203, 9.362]]}}, "structure_relaxed_by_dft": {"cubic_cell_side_angstrom": 10.625, "positions_angstrom": {"Ca": [[7.619, 8.421, 2.77], [9.627, 8.964, 10.481]], "N": [[4.98, 8.369, 7.929], [8.791, 10.147, 3.958], [2.378, 7.071, 7.794], [5.004, 6.347, 6.561], [9.636, 8.856, 8.093], [7.767, 4.494, 9.72], [2.731, 2.448, 8.38], [6.008, 6.48, 9.61], [2.128, 0.002, 7.255], [6.275, 1.175, 1.074], [6.221, 0.853, 4.236], [10.06, 7.686, 1.805], [4.648, 2.36, 3.046], [1.772, 9.424, 1.778], [10.486, 3.627, 9.233], [2.144, 6.912, 2.796], [9.054, 6.564, 9.484], [1.937, 5.389, 9.831], [2.111, 1.443, 2.162], [7.755, 10.086, 6.428], [9.913, 0.92, 7.975], [7.56, 7.25, 7.281], [3.815, 2.43, 5.715], [2.109, 0.268, 10.136], [3.376, 8.322, 10.064], [3.056, 8.339, 5.563], [2.153, 4.472, 7.154], [4.2, 6.314, 3.96], [8.881, 7.692, 5.054], [10.139, 4.968, 0.731]], "O": [[5.768, 9.366, 10.507], [7.837, 6.383, 1.185], [6.185, 8.204, 5.007], [1.63, 3.033, 0.43], [4.356, 0.102, 8.85], [7.445, 3.182, 7.39], [10.43, 6.279, 7.278], [4.256, 4.673, 9.209], [10.45, 1.263, 0.111], [0.342, 10.037, 5.783], [6.921, 5.993, 4.261], [9.291, 5.564, 3.272], [8.321, 2.073, 9.664], [1.053, 8.079, 10.184], [0.625, 8.554, 3.999], [7.973, 9.717, 1.117], [7.724, 10.375, 9.266], [2.46, 10.551, 4.338], [4.314, 10.364, 2.441], [5.847, 2.473, 9.374], [1.024, 2.144, 6.19], [8.641, 4.669, 5.613], [3.925, 2.467, 0.582], [5.768, 4.153, 0.706], [1.551, 6.199, 5.289], [8.447, 1.934, 5.355], [2.907, 4.303, 2.391], [6.294, 3.442, 5.071], [4.229, 6.135, 1.053]], "Si": [[6.965, 10.453, 0.136], [9.4, 4.838, 9.743], [7.726, 3.32, 5.807], [1.369, 5.951, 6.883], [7.276, 3.08, 8.962], [1.391, 1.418, 0.601], [5.562, 6.597, 4.941], [2.176, 9.799, 5.73], [4.999, 5.338, 10.486], [2.51, 2.832, 6.601], [9.886, 9.13, 4.67], [0.849, 4.325, 10.572], [3.298, 2.742, 2.099], [8.531, 5.972, 4.637], [9.45, 6.142, 1.757], [0.572, 0.748, 6.875], [5.991, 6.973, 7.903], [5.497, 0.911, 2.662], [5.514, 2.543, 0.34], [9.886, 1.992, 9.347], [2.658, 7.038, 4.447], [7.784, 0.479, 4.917], [2.789, 4.17, 8.713], [7.525, 8.415, 5.98], [2.144, 9.283, 0.111], [9.239, 7.265, 7.932], [2.904, 0.775, 8.643], [0.917, 8.054, 2.461], [2.699, 10.569, 2.739], [3.791, 7.595, 6.966], [3.449, 5.842, 2.451], [2.216, 7.101, 9.48], [8.687, 10.212, 7.914], [7.536, 6.122, 10.202], [5.109, 2.337, 4.724], [4.66, 9.203, 9.36]]}}, "run_times": ["melt and quench on the learned potential PET-MAD-S 1.6 (with VASP's single points, to correct its pressure), 6 runs (96 to 104 atoms): 6,716 to 7,611 s each on 4 vCPUs (AMD EPYC).", "r²SCAN+rVV10 relaxation in VASP, 6 runs (96 to 104 atoms): 230 to 406 s each on 16 vCPUs (AMD EPYC, Intel Xeon).", "r²SCAN response to a field in VASP, 4 runs (96 to 104 atoms): 1,003 to 1,874 s each on 16 vCPUs (AMD EPYC, Intel Xeon).", "r²SCAN+rVV10 force constants in VASP, 4 runs (96 to 104 atoms): 605 to 696 s each on 16 vCPUs (AMD EPYC).", "r²SCAN+rVV10 elastic constants in VASP, 6 runs (96 to 104 atoms): 673 to 894 s each on 16 vCPUs (AMD EPYC, Intel Xeon).", "HSE06 levels in VASP, 4 runs (96 to 104 atoms): 147 to 184 s each on 16 vCPUs (AMD EPYC).", "r²SCAN optical spectrum in VASP, 4 runs (96 to 104 atoms): 613 to 1,034 s each on 16 vCPUs (AMD EPYC)."]}